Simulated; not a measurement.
{"formula": "(NH4)2Co[B6O7(OH)6]2·4H2O", "space_group": "P-1", "property": "band gap", "method": {"name": "HSE06, without phonons or spin–orbit coupling", "program": "dft", "known_error": "In our tests on 44 magnetic insulators of 3d metals, HSE06 missed the measured gap, mostly an edge of absorption, by 0.7 eV on average, and was usually too wide."}, "notes": ["Excitations within a partly filled d shell can absorb light far below this gap.", "Coordinates of k are in the reciprocal axes of the conventional cell.", "The remaining notes are on the crystal's structure and ground state.", "r²SCAN+U+rVV10 can choose the wrong magnetic order, or give one to a crystal that really has none."], "caution": "The crystal's structure or ground state is in some doubt; see the notes after the results.", "values": {"band_gap_eV": 5.14, "gap_type": "direct", "valence_top_at": "zone-boundary point k = (0, 0.5, 0)", "conduction_bottom_at": "zone-boundary point k = (0, 0.5, 0)", "least_direct_gap_eV": 5.14, "sizes_of_the_largest_moments_within_atomic_spheres_μB": {"Co": 2.65}}, "structure": {"cell": {"a": 7.379, "b": 7.773, "c": 10.872, "alpha": 107.99, "beta": 95.66, "gamma": 89.71}, "sites": [["N", "2i", 0.2722, 0.6375, 0.5982], ["H", "2i", 0.0321, 0.3514, 0.0336], ["H", "2i", 0.1259, 0.0367, 0.6031], ["H", "2i", 0.1145, 0.2966, 0.2592], ["H", "2i", 0.1367, 0.9625, 0.7883], ["H", "2i", 0.1682, 0.6319, 0.6529], ["H", "2i", 0.1991, 0.2689, 0.7782], ["H", "2i", 0.2192, 0.6779, 0.5198], ["H", "2i", 0.2805, 0.1865, 0.1094], ["H", "2i", 0.2804, 0.4578, 0.864], ["H", "2i", 0.3125, 0.9665, 0.8807], ["H", "2i", 0.3256, 0.5112, 0.5644], ["H", "2i", 0.3751, 0.7277, 0.6495], ["H", "2i", 0.3917, 0.4286, 0.0697], ["H", "2i", 0.3902, 0.2916, 0.6339], ["Co", "1a", 0, 0, 0], ["B", "2i", 0.1063, 0.5602, 0.2879], ["B", "2i", 0.1272, 0.892, 0.3519], ["B", "2i", 0.1677, 0.6968, 0.1159], ["B", "2i", 0.3333, 0.0087, 0.2075], ["B", "2i", 0.3588, 0.1416, 0.4464], ["B", "2i", 0.4586, 0.7576, 0.0395], ["O", "2i", 0.0175, 0.7506, 0.0403], ["O", "2i", 0.0558, 0.0505, 0.6775], ["O", "2i", 0.0858, 0.4091, 0.3255], ["O", "2i", 0.1172, 0.5466, 0.1601], ["O", "2i", 0.1194, 0.7231, 0.3825], ["O", "2i", 0.1876, 0.9165, 0.8602], ["O", "2i", 0.2053, 0.115, 0.1479], ["O", "2i", 0.2255, 0.8598, 0.2304], ["O", "2i", 0.2288, 0.0267, 0.4599], ["O", "2i", 0.2849, 0.3651, 0.7807], ["O", "2i", 0.3237, 0.638, 0.0401], ["O", "2i", 0.411, 0.2985, 0.0456], ["O", "2i", 0.422, 0.123, 0.329], ["O", "2i", 0.4341, 0.2815, 0.55], ["O", "2i", 0.4674, 0.9316, 0.1177]], "relaxed_in": "r²SCAN+U+rVV10 (U = 2.3 eV on Co)", "starting_structure": "a measured one from the Crystallography Open Database"}, "ground_state": {"method": "r²SCAN+U+rVV10", "program": "dft", "energy_above_hull_meV_per_atom": 0, "band_gap_eV": 4.02, "magnetic_order": "ferromagnetic", "kind_of_order_is_decided_in_this_method": false}, "notes_on_the_results": {"notes": ["Both edges belong to the minority spin.", "The valence bands are as high at the zone-boundary point k = (0.5, −0.5, 0), to within 0.01 eV.", "The conduction bands are as low at the zone-boundary point k = (0, 0.5, −0.5), to within 0.01 eV.", "The remaining notes are on the crystal's structure and ground state.", "The magnetic order is undecided, since the lowest states are too close to rank with confidence. The spins lie 7.4 Å or more apart and hardly couple, so they would be paramagnetic at all but the lowest temperatures."]}, "run_times": {"this_property": ["HSE06 single point with band energies (73 atoms, 12 k-points, bands at 6 k-points, spin-polarised): 3.1 min on 16 vCPUs (Intel Xeon)."]}}